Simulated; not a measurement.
{"material": "amorphous Hf₇₈Al₂₂ oxide", "nominal_atomic_percent": {"Al": 7.61, "Hf": 26.99, "O": 65.4}, "how_its_cells_were_made": "The learned potential PET-MAD-S 1.6 cooled 6 melts of about 103 atoms (starting temperature 4100 to 4500 K) at 90 to 99 K/ps, with its pressure corrected to DFT's, to 45% of their starting temperature, and then to 300 K in a few ps. VASP, in r²SCAN+rVV10 without spin, then relaxed each glass's atoms and volume at 0 K. Springs kept the hot anions from pairing. So fast a quench leaves more disorder than a real glass has, and the composition may really crystallise or unmix.", "cell": "Number 2 of 6. One cell's values scatter about the glass's.", "atoms_in_the_cell": {"Al": 8, "Hf": 27, "O": 66}, "structure": {"method": "A learned potential's quench, last relaxed in r²SCAN+rVV10 by our DFT code.", "cubic_cell_side_angstrom": 10.591, "positions_angstrom": {"Al": [[7.35, 10.03, 0.67], [8.11, 10.2, 8.1], [6.44, 8.24, 9.13], [4.09, 7.95, 5.24], [7.23, 7.91, 6.1], [3.16, 7.9, 8.14], [9.27, 4.63, 2.44], [1.59, 4.71, 1.73]], "Hf": [[7.81, 1.89, 2.53], [1.61, 3.04, 6.97], [2.96, 0.32, 2.98], [0.38, 10.43, 8.6], [4.02, 4.97, 9.82], [0.4, 5.15, 8.91], [2.77, 0.14, 6.21], [10.39, 0.01, 1.44], [5.26, 4.88, 6.19], [9.85, 5.68, 5.85], [2.06, 2.49, 10.08], [5.75, 1.98, 8.34], [0.2, 2.26, 3.97], [8.53, 7.49, 3.23], [6.01, 10.56, 5.59], [8.91, 7.55, 10.54], [4.09, 9.68, 10.3], [1.55, 7.89, 0.14], [8.06, 2.38, 5.8], [7.67, 5.02, 8.27], [4.6, 4.13, 2.58], [5.04, 1.56, 0.99], [9.86, 9.72, 5.48], [1.46, 8.0, 3.35], [4.98, 7.65, 1.95], [2.29, 5.23, 5.13], [9.24, 2.6, 9.99]], "O": [[1.84, 1.7, 5.27], [5.7, 8.5, 5.32], [2.74, 4.76, 3.25], [4.72, 8.29, 8.81], [7.87, 9.33, 9.68], [4.86, 5.72, 1.21], [6.78, 6.21, 6.57], [9.75, 1.24, 5.64], [5.99, 8.67, 0.42], [9.5, 9.34, 7.48], [4.62, 0.7, 7.11], [8.66, 4.13, 6.57], [1.89, 9.74, 4.34], [4.19, 0.04, 4.64], [2.3, 9.19, 9.16], [5.73, 0.43, 9.87], [8.6, 8.92, 1.52], [7.42, 2.92, 9.06], [3.19, 8.68, 6.56], [7.22, 0.88, 7.14], [3.81, 6.35, 5.93], [1.49, 9.31, 1.7], [6.9, 8.92, 7.52], [6.5, 0.44, 1.89], [0.61, 3.86, 5.27], [0.97, 10.0, 6.7], [10.17, 8.75, 3.59], [4.27, 9.99, 1.78], [1.43, 6.56, 1.76], [9.43, 6.18, 7.75], [6.6, 7.51, 3.03], [8.57, 0.88, 0.66], [8.73, 3.32, 1.36], [1.22, 1.26, 2.47], [2.01, 1.3, 8.07], [8.96, 6.29, 1.56], [6.21, 3.2, 6.72], [3.49, 7.93, 0.56], [3.94, 2.09, 2.66], [0.46, 1.25, 10.46], [3.17, 0.91, 0.17], [0.95, 6.69, 4.79], [0.16, 3.1, 8.46], [0.31, 3.97, 2.71], [2.59, 6.51, 9.15], [3.06, 3.91, 0.86], [9.26, 0.9, 8.69], [9.09, 4.64, 9.64], [0.07, 6.77, 10.04], [5.43, 4.7, 4.23], [8.86, 7.52, 5.43], [9.46, 0.77, 3.08], [0.78, 4.07, 0.16], [7.87, 9.71, 5.2], [8.78, 3.07, 3.98], [10.48, 9.21, 10.29], [4.65, 2.86, 9.82], [6.13, 3.07, 1.74], [3.36, 3.83, 6.21], [6.77, 1.5, 4.46], [7.37, 6.77, 9.47], [2.55, 3.96, 8.74], [3.57, 7.72, 3.55], [1.13, 5.29, 6.99], [5.42, 5.07, 8.47], [8.99, 5.61, 3.9]]}}, "density": {"method": "The volume that VASP's r²SCAN+rVV10 gave after the learned potential's quench.", "known_error": "It was 4% from the measured density (root mean square) in 45 oxide glasses and dense films.", "g_per_cm3": 8.51}, "thermal_conductivity": {"method": "Calculated by the harmonic theory of Allen and Feldman, in r²SCAN+rVV10 without spin, by our plane-wave PAW DFT code. That relaxed the cell's atoms again at its volume, to 0.003 eV/Å, and found its force constants by perturbation theory, at 500 eV and Γ. They were interpolated to 4×4×4 wavevectors, with the long-ranged forces of the Born charges. A mode's diffusivity sums its couplings to the others by the heat flux, and we gave that sum's delta function a Gaussian's standard deviation of 1.2 meV, which is four spacings of the lower half of the modes. The modes have Bose–Einstein statistics, and the structure is frozen at every temperature. Anharmonicity, the long free paths of sound waves, any electrons' heat and a film's interfaces are left out.", "known_error": "It usually reads low, and it failed its check on films. For about 55 bulk oxide glasses at room temperature, it gave a median 0.8 of the measured value, and 0.65 to 1.1 for eight in ten. About a quarter of those were measured as diffusivities, which we multiplied by our own heat capacities. For 19 oxide and nitride films the median was 0.8 too, but that range was 0.5 to 1.6, and it predicted the changes between one laboratory's films no better than assuming none. In–Zn and In–Ga–Zn oxides read 0.45 to 0.75, and no oxide of Hf or Zr could be checked. Other temperatures are nearly unchecked, and the cold values can be much lower still, as Si₃N₄'s was at 100 K.", "cautions": ["Some of these results are doubtful; see the notes after them."], "at_300_k_w_per_m_k": 0.905, "along_x_y_and_z_at_300_k_w_per_m_k": [0.958, 0.859, 0.897], "by_temperature_w_per_m_k": {"100 K": 0.405, "150 K": 0.58, "200 K": 0.721, "250 K": 0.827, "300 K": 0.905, "400 K": 1.0, "500 K": 1.06, "600 K": 1.09}, "notes_on_the_results": {"cautions": ["In this cell, the Bragg reflections are near or over our limit for a glass, so there may be some crystalline order."]}}, "dielectric_response": {"method": "Perturbation theory in r²SCAN+rVV10 by our DFT code, on a shifted 2×2×2 mesh, with the ions' part from the harmonic modes at Γ. One soft mode can dominate that part in a cell.", "known_error": "These weren't themselves checked against measurements. In 356 oxide cells both constants were a median 2% above those of a method in VASP, whose static constant erred by about 25% against measured oxides. That one was 1.6 to 1.8 times too high for five of nine films with much La or Zr, and only 0.4 to 0.6 of the four highest measured constants, those of Nb₂O₅, SrTa₂O₆, LaLuO₃ and a bismuth borate.", "electronic_dielectric_constant": 4.15, "static_dielectric_constant": 19.8, "mean_born_charges_e": {"Al": 3.06, "Hf": 4.9, "O": -2.38}}, "run_times": ["r²SCAN+rVV10 relaxation, perturbation theory with a field and Allen–Feldman sums in our DFT code (101 atoms): 543 s on 16 vCPUs (AMD EPYC)."]}